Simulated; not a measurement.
{"reaction": "MoHI2 → MoI + HI", "what": "Reductive elimination of H–I from hydridodiiodomolybdenum, in the gas", "about": "Each species is calculated as one uncharged molecule in vacuum, in its lowest form found, whatever its form in a real solid, liquid or vapour. Molecules are chosen to fill series, and some have never been made.", "series": ["Reductive elimination of H–I from MHI2, in the gas"], "method": {"program": "The DFT code, in Gaussian basis sets, with all electrons and scalar relativity (X2C).", "structures": "Shapes, conformers and spins were searched with the learned potential OrbMol-v2. The lowest few of each spin were then relaxed in PBE0-D3(BJ), which also gave the harmonic vibrations. That used x2c-TZVPPall on C and H, and the energies' basis on other atoms.", "energies": "Single points on those structures, each with a search for lower electronic states, in x2c-TZVPPall (quadruple zeta from K on) with added diffuse functions, and with no counterpoise correction. Open shells are unrestricted, and so is a singlet where that lowers it. Each species has the spin that is lowest in ωB97M-V, which is the main method. ωB97M(2) is a double hybrid. Its second-order term can fail badly for a partly filled d shell, above all in the first row.", "CCSD(T)": "On restricted Hartree–Fock orbitals, in x2c-TZVPPall, plus MP2's change on going to x2c-QZVPPall with added diffuse functions. Hf to Hg instead have cc-pwCVTZ-PP and cc-pwCVQZ-PP, with core potentials. The valence is correlated, with any shells just under it, and the rest is frozen. It isn't extrapolated to a complete basis.", "thermal_terms": "An ideal gas at 1 bar, of rigid rotors with PBE0-D3(BJ)'s unscaled harmonic vibrations. The entropy of modes under about 100 cm⁻¹ is damped by Grimme's formula. Only one conformer counts, so entropies and free energies of floppy molecules are rough. All the methods share these terms, and the spin–orbit shift.", "charges_and_bond_orders": "Intrinsic charges and spin populations come from the DFT code's own form of intrinsic atomic orbitals, and bond orders are Wiberg–Mayer indices in similar orbitals.", "spin_orbit_coupling": "Its shift is that of self-consistent two-component PBE0, in a triple-zeta basis with spin–orbit core potentials on heavy atoms. A light degenerate radical has its first-order lowering instead, and a free F, Cl or Br atom has its hydride's shift plus that lowering (an atom's from the DFT code's built-in PBE atom)."}, "check_against_measurements": "This reaction counts as unchecked, as the check had too few cases like it. On 16 measured enthalpies of reductive elimination (of H2, CH4, SiH4 or a halogen, mostly from groups 13 and 14), ωB97M-V is off by a mean of 11 kJ/mol (3.7%), and passes the marks that were set beforehand.", "check_of_the_search": "Of 139 random reactions that were searched again, with 2.5 times the effort and other random starts, 0 of 263 species and 2 of 32 saddles came out over 4 kJ/mol lower. The largest fall in a barrier was 41 kJ/mol (13%). The reaction enthalpies moved by a mean of 0.1 kJ/mol (0.04%). That leaves out 1 whose repeat hadn't ended.", "products_less_reactants": {"enthalpy_at_298_K_kJ_per_mol": {"ωB97M-V": 182.1, "PBE0-D3(BJ)": 186.6, "r²SCAN-D4": 200.4, "ωB97M(2)": 195.9, "CCSD(T)": 192.5}, "agreement": "The 5 values agree on its sign. They span 18 kJ/mol, or 10% of ωB97M-V's.", "its_parts_kJ_per_mol": {"ωB97M-V electronic energy": 182.4, "spin–orbit shift": 0.9, "PBE0-D3(BJ) zero-point energy": -2.9, "heating to 298 K": 1.6}, "PBE0-D3(BJ)_entropy_at_298_K_J_per_mol_K": 118, "ωB97M-V_Gibbs_energy_at_1_bar_kJ_per_mol": {"298 K": 147, "500 K": 122, "700 K": 98}, "D3(BJ)_dispersion's_part_of_PBE0's_value_kJ_per_mol": 8.5}, "barrier": {"path": "One step, in the reactant's spin, in which a hydrogen moves from the centre to the ligand, which leaves. No other mechanism was searched, and one may be faster. No saddle in the product's spin was searched, nor the crossing to it, so the real rate may be higher or lower by powers of ten.", "no_result": "The learned potential OrbMol-v2 found a saddle point, but neither PBE0-D3(BJ) nor ωB97M-V gave one from it that joins these reactants and products. That doesn't show that there is none."}, "species": [{"species": "MoHI2", "name": "hydridodiiodomolybdenum", "formula": "HI2Mo", "spin": "quartet", "⟨S²⟩_in_ωB97M-V": 3.783, "spins_tried": ["doublet", "quartet"], "electronic_energies_of_other_low_spins_over_this_one_kJ_per_mol": {"broken-symmetry doublet (a mixture of spins, with ⟨S²⟩ = 1.76 in ωB97M-V)": {"ωB97M-V": 63.6, "PBE0-D3(BJ)": 65.1, "r²SCAN-D4": 57.1, "ωB97M(2)": 63.9}}, "starts_relaxed": {"by the learned potential": 22, "by DFT, until clearly higher": 10}, "in_PBE0-D3(BJ)": {"bonds_to_the_centre": [{"ligand": "H", "count": 1, "distances_Å": {"Mo–H": 1.684}, "bond_order": 0.88, "relaxed_force_constant_N_per_m": 201, "ligand's_intrinsic_charge_e": -0.18}, {"ligand": "I", "count": 2, "distances_Å": {"Mo–I": 2.584}, "bond_order": 1.06, "relaxed_force_constant_N_per_m": 179, "ligand's_intrinsic_charge_e": -0.27}], "angles_degrees": {"H–Mo–I": [108], "I–Mo–I": [123]}, "centre's_charge_e": {"intrinsic": 0.71, "Bader": 1.13}, "centre's_intrinsic_spin_population": 3.1, "dipole_moment_D": 1.54, "highest_filled_level_eV": -6.67, "orbital_gap_eV": 2.85, "zero_point_energy_kJ_per_mol": 18.1, "entropy_at_298_K_J_per_mol_K": 367, "strongest_harmonic_infrared_bands_[cm⁻¹,km/mol]": [[166, 41], [206, 10], [256, 34], [458, 29], [1906, 123]], "atoms_Å": "Mo 0.000 0.000 0.000; H 1.121 -0.941 -0.832; I 0.768 2.465 -0.102; I -0.580 -1.196 2.216"}}, {"species": "MoI", "name": "molybdenum monoiodide", "formula": "IMo", "spin": "sextet", "⟨S²⟩_in_ωB97M-V": 8.765, "spins_tried": ["doublet", "quartet", "sextet"], "starts_relaxed": {"by the learned potential": 30, "by DFT, until clearly higher": 3}, "in_PBE0-D3(BJ)": {"bonds_to_the_centre": [{"ligand": "I", "count": 1, "distances_Å": {"Mo–I": 2.633}, "bond_order": 0.96, "relaxed_force_constant_N_per_m": 148, "ligand's_intrinsic_charge_e": -0.41}], "centre's_charge_e": {"intrinsic": 0.41, "Bader": 0.52}, "centre's_intrinsic_spin_population": 5.01, "dipole_moment_D": 4.84, "highest_filled_level_eV": -6.05, "orbital_gap_eV": 3.24, "zero_point_energy_kJ_per_mol": 1.3, "entropy_at_298_K_J_per_mol_K": 278, "strongest_harmonic_infrared_bands_[cm⁻¹,km/mol]": [[214, 15]], "atoms_Å": "Mo 0.000 0.000 0.000; I -2.617 -0.140 -0.256"}}, {"species": "HI", "name": "hydrogen iodide", "formula": "HI", "smiles": "I", "spin": "singlet"}], "run_times": ["search over shapes, conformers and spins, with the learned potential OrbMol-v2, 3 runs (2 to 4 atoms): 8 to 18 s each on 4 vCPUs (AMD EPYC).", "PBE0-D3(BJ) relaxations and vibrations, in the DFT code, 3 runs (2 to 4 atoms): 9 to 3,921 s each on 4 vCPUs (AMD EPYC).", "single points in four functionals, with PBE0's charges and bond orders, in the DFT code, 4 runs (2 to 4 atoms): 8 to 340 s each on 4 vCPUs (AMD EPYC).", "PBE0 single points without and with spin–orbit coupling, in the DFT code, 3 runs (2 to 4 atoms): 3 to 44 s each on 4 vCPUs (AMD EPYC).", "CCSD(T) in a triple-zeta basis, and MP2 in a quadruple-zeta one, in the DFT code, 2 runs (2 to 4 atoms): 26 to 239 s each on 8 vCPUs (AMD EPYC).", "CCSD(T) in a triple-zeta basis, and MP2 in a quadruple-zeta one, in the DFT code (2 atoms): 3 s on 4 vCPUs (AMD EPYC).", "search for the saddle point, with the learned potential OrbMol-v2 (4 atoms): 38 s on 4 vCPUs (AMD EPYC).", "PBE0-D3(BJ) saddle search and vibrations, in the DFT code (4 atoms): 1,901 s on 4 vCPUs (AMD EPYC).", "ωB97M-V saddle search, relaxations and vibrations, in the DFT code (4 atoms): 11,580 s on 8 vCPUs (AMD EPYC)."]}